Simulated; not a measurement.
{"formula": "CoPt2", "space_group": "I4/mmm", "property": "Bader charges", "method": {"name": "r²SCAN, with Bader's analysis of the density", "program": "our DFT code", "known_error": "In our tests on over 100 crystals, our DFT code's and VASP's mean charges of an element differed by 0.01 e in the median, and by about 0.3 e at most, in perchlorates, where our DFT code's match a calculation with all the electrons."}, "notes": ["A Bader charge is not an oxidation state: in a salt it's usually smaller, and in an alloy it also counts how the atoms share the space.", "Our own script averages the atoms' charges, and gives any maximum of the density on a bond between two like atoms of a non-metal or metalloid to those atoms.", "Electrons between the atoms, as in an electride, count as an atom's unless the density has a maximum there.", "The values leave out spin–orbit coupling.", "The remaining notes are on the crystal's structure and ground state.", "r²SCAN can give a metal moments that are too large, or that the real one lacks, and can choose the wrong order."], "structure": {"cell": {"a": 2.712, "c": 11.438}, "sites": [["Co", "2a", 0, 0, 0], ["Pt", "4e", 0, 0, 0.3426]], "relaxed_in": "r²SCAN", "starting_structure": "a calculated one from the Alexandria database"}, "values": {"mean_charges_e": {"Co": 0.65, "Pt": -0.33}, "mean_basin_volumes_Å3": {"Co": 9.7, "Pt": 16.2}}, "ground_state": {"method": "r²SCAN", "program": "our DFT code", "energy_above_hull_meV_per_atom": 0, "magnetic_order": "ferromagnetic"}, "run_times": {"this_property": ["Our DFT code, r²SCAN single point with Bader charges (3 atoms, 4,608 k-points, spin-polarised): 47 s on 4 vCPUs (AMD EPYC)."]}}